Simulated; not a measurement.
{"formula": "Cu5AgAu6", "space_group": "Immm", "property": "orbital make-up of the electronic states", "method": {"name": "r²SCAN, with Löwdin's projections of the states", "program": "our DFT code", "known_error": "In our tests on 61 crystals, our DFT code and VASP agreed within 0.05 eV on a centre and 1 point on a share nine times in ten, but another choice of orbitals often changes a share by 10 to 60% of itself, and typically moves a centre by 0.1 eV, or by 0.3 for an early metal's d and 0.7 for a metal's p."}, "notes": ["Our DFT code projects the states on free atoms' orbitals, made orthogonal by Löwdin's method, and our own script averages over energy, so counts and shares are approximate.", "A shell's centre is the mean energy of the middle 80% of its filled states, over all its element's atoms, and its marks are the means around their 10% and 90% points. Its count includes its share of the bonds, so a formally empty shell has one too.", "Energies are from the Fermi level, and states are counted down to −12 eV. A shell may have gaps between its marks, so its centre is a mean and needn't be a level. Weight in a distant band can pull a mark far out, and the centre too.", "Densities of states are of both spins, and are converged to about 5%, except beside narrow peaks and in dips. Those at the Fermi level are averaged over about 0.1 eV, so beside a steep edge they take in its tail.", "These states are calculated without spin–orbit coupling, which would split Au 5d."], "caution": "Some of these results are doubtful; see the notes after them.", "structure": {"cell": {"a": 4.061, "b": 7.316, "c": 12.136}, "sites": [["Cu", "2a", 0, 0, 0], ["Cu", "4i", 0, 0, 0.3374], ["Cu", "4j", 0.5, 0, 0.1739], ["Ag", "2d", 0.5, 0, 0.5], ["Au", "4h", 0, 0.269, 0.5], ["Au", "8l", 0, 0.2385, 0.1693]], "relaxed_in": "r²SCAN", "starting_structure": "a calculated one from the Alexandria database"}, "values": {"filled_shells": {"Cu 3d": {"electrons_per_atom": 9.8, "centre_eV": -2.47, "lower_mark_eV": -4.4, "upper_mark_eV": -1.7}, "Ag 4d": {"electrons_per_atom": 9.9, "centre_eV": -4.86, "lower_mark_eV": -6.5, "upper_mark_eV": -3.0}, "Au 5d": {"electrons_per_atom": 9.8, "centre_eV": -4.78, "lower_mark_eV": -6.5, "upper_mark_eV": -2.4}}, "states_at_the_fermi_level_per_eV_per_atom": 0.29, "mean_states_per_eV_per_atom_in_ranges_from_the_fermi_level": {"−1.5 to 0 eV": 0.3, "−0.3 to 0 eV": 0.28, "0 to 0.3 eV": 0.27, "0 to 1.5 eV": 0.26}, "shares_at_the_fermi_level_percent": {"Au 5d": 16, "Cu 3d": 14, "Ag 4d": 1, "the rest": 68}, "states_at_the_fermi_level_per_eV_per_atom_of_its_element": {"Cu 3d": 0.1, "Ag 4d": 0.046, "Au 5d": 0.094}}, "ground_state": {"method": "r²SCAN", "program": "our DFT code", "energy_above_hull_meV_per_atom": 16, "magnetic_order": "none"}, "notes_on_the_results": {"notes": ["Within 1.5 eV of the Fermi level the density of states, per eV and atom and averaged over about 0.1 eV, is highest (0.53) at the lower end of that range. Within 1.5 eV of the Fermi level it is lowest (0.24) at the upper end of that range.", "The rest of the states lies in shells that aren't named, such as most elements' outer s, or in no orbital, as between the atoms. At the Fermi level it is so large that the named shells are a poor description. Most metals' empty p shells aren't projected on, so their neighbours' counts and shares take in part of that weight."]}, "run_times": {"this_property": ["Our DFT code, r²SCAN single point with density of states (12 atoms, 9×9×9 k-mesh, 17×17×17 k-mesh for the density of states): 48 s on 16 vCPUs (AMD EPYC)."]}}